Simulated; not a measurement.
{"material": "a (100) superlattice of anatase TiO₂ and SnO₂, with 2 and 1 planes of cations in turn, stress-free", "wanted": "its energy against competing phases", "series": ["a (100) superlattice of anatase TiO₂ and SnO₂, stress-free: the number of planes of each changes", "a (hkl) superlattice of anatase TiO₂ and SnO₂, with 2 and 1 planes of cations in turn, stress-free: the layers' plane changes", "a (100) superlattice of anatase TiO₂ and another oxide, with 2 and 1 planes of cations in turn, stress-free: that oxide changes"], "method": "Plane-wave PAW DFT in VASP 6.6.1 (a patched build, r10), at 0 K and without spin, in a neutral periodic cell, Ti₈Sn₄O₂₄. It has a cutoff of 600 eV, mostly the GW potentials, a correction for Pulay stress, and 8 k-points, moved a quarter of a step off Γ. The learned potential PET-MAD searched for distortions from 34 shaken starts, and PBEsol relaxed its lowest minimum. Each functional relaxed the atoms and the lattice itself, and went on downhill wherever a vibration at Γ was unstable, alone or with a strain, whose stiffness was taken from the learned potential. So only distortions with this cell's period were tried. Each other phase has its own search and relaxations, in a cell and on a k-mesh of its own. HSE06's energies are for the r²SCAN+rVV10 structures, as PBEsol's on a fine k-mesh plus the hybrid's change from it on a coarse one.", "definitions": "A formula unit is that of the undoped host, TiO₂, with its share of any added or missing atoms. Energies have no zero-point or thermal part, and no surfaces. A cell's framework is the bonds of the cations on Ti's sites, up to 1.3 times each one's mean length. The cell counts as its phase while it keeps most of the ideal framework's bonds, gains few others, and keeps roughly its shape, so it may be tilted, distorted, or rebuilt around a dopant. Coordinations are Hoppe's effective ones. Other compounds of these elements, which weren't tried, may lie lower.", "known_errors": ["Against measurements, where the first method is judged by marks that were set beforehand.", "The enthalpy from undoped rutile to anatase, brookite and α-PbO₂-type TiO₂, in r²SCAN+rVV10, PBEsol, the LDA and HSE06: 3 changes are off by 169%, 287%, 240% and 305% of their mean size (mark 50%); the sign is right in 0, 0, 0 and 0 of 3 (mark 100%). That misses.", "No superlattice has a check against measurements.", "No energy of splitting has a check against measurements.", "In four cases, finer k-meshes moved these energies by up to 1.5 meV per formula unit (6% of that difference), and HSE06's by up to 4 meV (1% of that one).", "The learned potential slightly favours polar forms. Of the first 135 cells that were searched again from another seed, two ended lower, by 1 and 4 meV per formula unit. "], "a_formula_unit_could_split_into": {"anatase TiO₂": 0.667, "rutile SnO₂": 0.333}, "its energy over the compounds into which it could split, in meV per formula unit": {"r²SCAN+rVV10": 184.3, "PBEsol": 158.5, "LDA": 179.7, "HSE06": 150.8, "methods_agree_on_the_sign": "yes"}, "each_phase_in_r²SCAN+rVV10": {"anatase": {"space_group": "Imma", "a_b_c_A": [3.813, 3.873, 9.828], "volume_per_formula_unit_A3": 36.29, "mean_bond_A_and_coordination": {"Ti": [1.962, 5.9], "Sn": [2.023, 5.9]}, "framework's_bonds": {"ideal": 72, "lost": 0, "new": 0}, "largest_shift_from_an_ideal_site_A": 0.08, "HSE06_gap_eV": 4.11}, "anatase TiO₂": {"space_group": "I4_1/amd", "a_b_c_A": [3.775, 3.775, 9.528], "volume_per_formula_unit_A3": 33.94, "mean_bond_A_and_coordination": {"Ti": [1.945, 6.0]}, "framework's_bonds": {"ideal": 48, "lost": 0, "new": 0}, "largest_shift_from_an_ideal_site_A": 0.0, "HSE06_gap_eV": 3.69}, "rutile SnO₂": {"space_group": "P4_2/mnm", "a_b_c_A": [4.747, 4.747, 3.201], "volume_per_formula_unit_A3": 36.07, "mean_bond_A_and_coordination": {"Sn": [2.061, 6.0]}, "framework's_bonds": {"ideal": 48, "lost": 0, "new": 0}, "largest_shift_from_an_ideal_site_A": 0.01, "HSE06_gap_eV": 2.91}}, "run_times": ["a search with the learned potential PET-MAD, 3 runs (24 to 36 atoms): 56 to 139 s each on 16 vCPUs (AMD EPYC).", "PBEsol relaxation in VASP, 2 runs (36 atoms): 205 to 688 s each on 32 vCPUs (AMD EPYC).", "PBEsol forces on displaced atoms in VASP, 2 runs (36 atoms): 1,169 to 1,512 s each on 32 vCPUs (Intel Xeon).", "r²SCAN+rVV10 relaxation in VASP, 2 runs (36 atoms): 1,068 to 1,280 s each on 32 vCPUs (AMD EPYC, Intel Xeon).", "PBEsol permittivity and Born charges by perturbation theory in VASP, 2 runs (36 atoms): 1,427 to 1,499 s each on 32 vCPUs (AMD EPYC).", "r²SCAN+rVV10 forces on displaced atoms in VASP, 2 runs (36 atoms): 1,686 to 1,778 s each on 32 vCPUs (AMD EPYC, Intel Xeon).", "r²SCAN+rVV10 relaxation under constant forces in VASP (36 atoms): 1,361 s on 32 vCPUs (AMD EPYC).", "r²SCAN+rVV10 levels on a fine mesh in VASP (36 atoms): 996 s on 32 vCPUs (AMD EPYC).", "PBEsol relaxation under constant forces in VASP (36 atoms): 284 s on 32 vCPUs (Intel Xeon).", "PBEsol levels on a fine mesh in VASP, 2 runs (36 atoms): 592 to 739 s each on 32 vCPUs (AMD EPYC).", "LDA relaxation in VASP (36 atoms): 411 s on 32 vCPUs (AMD EPYC).", "LDA forces on displaced atoms in VASP (36 atoms): 1,213 s on 32 vCPUs (Intel Xeon).", "LDA permittivity and Born charges by perturbation theory in VASP (36 atoms): 1,079 s on 32 vCPUs (AMD EPYC).", "LDA relaxation under constant forces in VASP (36 atoms): 353 s on 32 vCPUs (Intel Xeon).", "LDA levels on a fine mesh in VASP (36 atoms): 477 s on 32 vCPUs (AMD EPYC).", "HSE06 single point in VASP, 3 runs (24 to 36 atoms): 485 to 895 s each on 32 vCPUs (AMD EPYC, Intel Xeon).", "dielectric-dependent hybrid single point in VASP (36 atoms): 716 s on 32 vCPUs (AMD EPYC).", "PBEsol relaxation in VASP, 4 runs (24 atoms): 154 to 585 s each on 16 vCPUs (AMD EPYC, Intel Xeon).", "PBEsol forces on displaced atoms in VASP, 2 runs (24 atoms): 558 to 758 s each on 16 vCPUs (AMD EPYC).", "r²SCAN+rVV10 relaxation in VASP, 3 runs (24 atoms): 640 to 1,258 s each on 16 vCPUs (AMD EPYC, Intel Xeon).", "PBEsol permittivity and Born charges by perturbation theory in VASP, 2 runs (24 atoms): 895 to 1,533 s each on 16 vCPUs (AMD EPYC).", "r²SCAN+rVV10 forces on displaced atoms in VASP, 3 runs (24 atoms): 772 to 898 s each on 16 vCPUs (AMD EPYC, Intel Xeon).", "LDA relaxation in VASP, 2 runs (24 atoms): 190 to 320 s each on 16 vCPUs (AMD EPYC, Intel Xeon).", "LDA forces on displaced atoms in VASP, 2 runs (24 atoms): 302 to 532 s each on 16 vCPUs (AMD EPYC).", "PBEsol levels on a fine mesh in VASP, 2 runs (24 atoms): 229 to 258 s each on 16 vCPUs (AMD EPYC, Intel Xeon)."]}